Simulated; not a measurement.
{"formula": "C12H14Cl4N2Pt", "space_group": "P-1", "property": "spin–orbit splittings at the band edges", "method": {"name": "r²SCAN with spin–orbit coupling", "program": "dft", "known_error": "In our tests on 11 semiconductors with no atom heavier than tellurium, r²SCAN's split-off energies were typically 5% under the measured ones (in Carrier and Wei, arXiv:cond-mat/0403409), while its gaps are usually too narrow, and its spin splittings have had only one test against measurement (Sakano et al., arXiv:1205.3005)."}, "notes": ["The bands, and so the gap, were made self-consistent with spin–orbit coupling, with no atom moved.", "The crystal has an inversion, which with time reversal keeps every level twofold, so no band's spins are split.", "Coordinates of k are in the reciprocal axes of the conventional cell.", "The remaining notes are on the crystal's structure and ground state.", "In a crystal of molecules, the gap in r²SCAN+rVV10 was typically 35 to 45% narrower than by G₀W₀ in our tests.", "With spin–orbit coupling a gap in r²SCAN+rVV10 is usually too narrow, so it needn't be nearer the real one than the gap without."], "structure": {"cell": {"a": 6.965, "b": 7.363, "c": 8.014, "alpha": 96.44, "beta": 112.04, "gamma": 106.03}, "sites": [["N", "2i", 0.2624, 0.7641, 0.749], ["H", "2i", 0.0791, 0.5707, 0.1507], ["H", "2i", 0.1917, 0.9016, 0.5338], ["H", "2i", 0.2132, 0.2582, 0.58], ["H", "2i", 0.3237, 0.6152, 0.9547], ["H", "2i", 0.4288, 0.8384, 0.7941], ["H", "2i", 0.4437, 0.4735, 0.2919], ["H", "2i", 0.4528, 0.6777, 0.4336], ["Pt", "1a", 0, 0, 0], ["C", "2i", 0.026, 0.4614, 0.219], ["C", "2i", 0.1034, 0.2908, 0.46], ["C", "2i", 0.1205, 0.8008, 0.601], ["C", "2i", 0.1811, 0.4222, 0.3675], ["C", "2i", 0.1953, 0.6358, 0.8392], ["C", "2i", 0.4203, 0.5206, 0.4159], ["Cl", "2i", 0.2524, 0.2099, 0.9254], ["Cl", "2i", 0.2895, 0.9715, 0.2477]], "relaxed_in": "r²SCAN+rVV10", "starting_structure": "a measured one from the Crystallography Open Database"}, "values": {"r²SCAN_gap_without_the_coupling_eV": 2.19, "r²SCAN_gap_with_the_coupling_eV": 1.91, "valence_top_at": "zone-boundary point k = (0.5, 0, −0.5)", "conduction_bottom_at": "Γ", "valence_spin_splitting_meV": 0, "valence_spin_splitting_coefficient_α_eV_Å": 0, "conduction_spin_splitting_meV": 0, "conduction_spin_splitting_coefficient_α_eV_Å": 0}, "ground_state": {"method": "r²SCAN+rVV10", "program": "dft", "energy_above_hull_meV_per_atom": 154, "magnetic_order": "none"}, "notes_on_the_results": {"notes": ["Without the coupling, the valence edge at the zone-boundary point k = (0, 0.5, −0.5) has three levels within 352 meV. With it, the second pair of levels there lies 148 meV lower than the first, and the third 803 meV lower. The closest fit to one threefold level has a split-off energy of 678 meV. That doesn't count as a value, since levels so far apart may be unrelated, and fit by chance.", "Without the coupling, the conduction edge isn't a threefold level that lies clear of the other bands, so it gets no split-off energy."]}, "run_times": {"this_property": ["r²SCAN single point, 2 runs (33 atoms): 8 s (36 k-points) and 12 s (120 k-points) on 16 vCPUs (AMD EPYC).", "r²SCAN single point with band energies, 2 runs (33 atoms, 36 k-points): 10 s (bands at 51 k-points) and 11 s (bands at 144 k-points) on 16 vCPUs (AMD EPYC).", "r²SCAN+SOC single point with band energies (33 atoms, 36 k-points, with a search for the band edges over many further k-points): 17 s on 16 vCPUs (AMD EPYC).", "Together these used 15 vCPU-minutes."]}}